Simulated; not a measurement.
{"property": "XPS core-level shifts at a defect", "host": "zinc-blende GaAs", "formula": "GaAs", "space_group": "F-43m", "defect": "Si on a site of As next to Sn on a site of Ga", "symbol": "Si_As–Sn_Ga(0)", "charge": 0, "series": ["Core-level shifts of Si in zinc-blende GaAs", "Core-level shifts of Sn in zinc-blende GaAs", "Core-level shifts of the host's atoms around a guest on a site of As next to Sn on a site of Ga in zinc-blende GaAs"], "method": "Every value is calculated by DFT, and not measured, in the plane-wave PAW program VASP 6.6.1. The cell has 216 sites, on a lattice from r²SCAN in our DFT code, with one mean-value k-point, a cutoff of 410 eV, a finer grid for the density than usual and the PAW files As_GW, Ga_GW, Si_GW and Sn_d. The start is the lowest state of this charge in an earlier search of many sites, shapes and spins, in r²SCAN and HSE06. Its relaxation is in the meta-GGA r²SCAN, as a closed shell. That state's bonds, charges and core levels are used to choose at most three atoms, within 5.5 Å of the defect. On that structure, r²SCAN, the screened hybrid HSE06 and the GGA PBEsol give each one's binding energy as the difference of two total energies (ΔSCF), without and with a whole core hole. Its electron leaves the cell, the valence electrons relax, and the atoms and the other core electrons are held. The hole has no spin, and there is no spin–orbit coupling. Such an energy holds a constant of the PAW file, so only its shift is given, from a reference in the same supercell. Our own code aligns each cell with the perfect one by its far atoms' core levels, and takes out the potential of a charged defect's images, as Kumagai and Oba's point charges (Phys. Rev. B 89, 195205) in the crystal's calculated static permittivity. Bader charges are from critic2, with the smooth valence density summed in the whole density's basins, so they can differ from all-electron ones. The warm-ups start from neutral atoms' density, which in a charged cell draws a harmless warning from VASP's mixer (BRMIX).", "definitions": "A positive shift is to a higher binding energy. It's that between two peaks of one sample, with one Fermi level, in the limit of few defects. A defect that moves the Fermi level also moves all the peaks together, which isn't counted. A charged defect's own potential is counted, with no screening by free carriers or by a nearby defect of the other sign. The initial-state part is from the Kohn–Sham core level in the ground state, and the screening part is the rest, which is negative where the electrons screen the hole better than at the reference. The final state is the one that an SCF with a closed shell reached, and there are no satellites, widths or intensities. Few atoms lie beside a dilute defect, so a shift doesn't show that its peak could be seen. A small v is a vacancy.", "lab_check": "This method missed its lab check, whose mark was a mean miss of 25%. On 36 shifts of a host's atom with one or two known bonds changed, r²SCAN's mean miss was 0.63 eV, or 56% of the measured shifts' mean size (59% in HSE06 and 52% in PBEsol). Of the 34 that were measured at 0.3 eV or more, it gave 33 the right sign and 1 almost no shift, but it gave the smaller shift of Si–H in silicon the wrong sign. All are lines of O, C, Si, Ge or As, so no metal's line was checked, and none was measured at a lone defect in a bulk crystal. They are of the same bond at a surface, at an interface or in a film, where its strain, screening and charge differ. Our shift was too large in 13 of the 14 where our defect was charged (mostly O–H), and too small in 15 of the 22 where it was neutral. On 6 shifts between two forms of a guest, mostly in heavily doped or implanted samples, r²SCAN's mean miss was 2.55 eV (89%), with every sign right. Most of that miss is from two shifts in SiO₂ between forms of opposite charge, which it made about 2.5 times too large.", "known_error": "In our tests in r²SCAN, a cell about twice as large moved 35 shifts at 16 charged defects by a mean 0.02 eV (1.5% of their mean size) and at most 0.08, and 12 shifts at 6 neutral ones by a mean 0.04 eV (6%) and at most 0.15, at a deep defect in silicon. A cutoff of 600 eV with harder PAW files for the light elements moved 20 shifts by a mean 0.01 eV (0.7%). Like atoms' core levels in the perfect cells differ by up to 0.04 eV, and mostly by under 0.01, so a shift of under 0.1 eV means little. Searching 61 defects again, with three times the random moves, found a lower state at 7 of their 183 stable charges (4%).", "notes": ["With one k-point, atoms that should be alike beside a deep defect in silicon can differ in their places and shifts, and the most shifted of them is the one given. This host's narrow gap probably gives it the same error.", "In our tests on a few gas molecules, the frozen core of this PAW file for Si made Si 2p shifts about 10% larger than all-electron ΔSCF's in PySCF with bonds to F or Cl, and about 20% with bonds to O.", "This PAW file for As freezes the shallow 3d shell that holds the hole, which can put its shifts off, above all beside O or F. "], "lines": [{"line": "Si 2p", "atom": "Si1", "which": "the defect's own Si", "neighbours_in_r²SCAN": "3 Ga at 2.38 Å and 1 Sn at 2.53 Å", "Bader_charge_in_r²SCAN_e": -0.12, "against": "the line of Si_Ga(+1) in the same crystal", "note": "With the hole in the reference the far atoms feel only part of the charge that they do of a hole in the perfect crystal (73% in PBEsol). So some charge may have fallen towards that hole, or another final state may lie close by, and this shift is less sure.", "shift_eV": {"r²SCAN": -2.45, "HSE06": -2.48, "PBEsol": -2.18}, "agreement_between_methods": "The three methods agree on the sign. They span 0.30 eV, or 13% of their mean size.", "parts_in_r²SCAN_eV": {"initial_state": -2.38, "screening": -0.07}, "alignment_and_images_included_in_r²SCAN_eV": -0.14, "reference_sites_in_r²SCAN": [{"neighbours": "4 As at 2.39 Å"}]}, {"line": "Sn 3d", "atom": "Sn2", "which": "the defect's own Sn", "neighbours_in_r²SCAN": "1 Si at 2.53 Å and 3 As at 2.61 Å", "Bader_charge_in_r²SCAN_e": 0.61, "against": "the line of Sn_Ga(+1) in the same crystal", "shift_eV": {"r²SCAN": -0.57, "HSE06": -0.58, "PBEsol": -0.53}, "agreement_between_methods": "The three methods agree on the sign. They span 0.05 eV, or 9% of their mean size.", "parts_in_r²SCAN_eV": {"initial_state": -0.57, "screening": 0.0}, "alignment_and_images_included_in_r²SCAN_eV": -0.17, "reference_sites_in_r²SCAN": [{"neighbours": "4 As at 2.60 Å", "Bader_charge_e": 0.81}]}, {"line": "As 3d", "atom": "As6", "which": "the As whose bonds the defect changes most, or one of several such, which is on or near a site of its own, 2.6 Å from the nearest part of the defect", "neighbours_in_r²SCAN": "3 Ga at 2.45 to 2.47 Å and 1 Sn at 2.61 Å", "Bader_charge_in_r²SCAN_e": -0.68, "against": "the line of As in the perfect crystal", "shift_eV": {"r²SCAN": 0.17, "HSE06": 0.17, "PBEsol": 0.15}, "agreement_between_methods": "The three methods agree on the sign. They span 0.02 eV, or 12% of their mean size.", "parts_in_r²SCAN_eV": {"initial_state": 0.21, "screening": -0.04}, "alignment_and_images_included_in_r²SCAN_eV": 0.03, "reference_sites_in_r²SCAN": [{"neighbours": "4 Ga at 2.45 Å", "Bader_charge_e": -0.67}]}], "structure_in_r²SCAN": {"shape": "One Si lies on a 4-fold site of As, with 3 Ga at 2.38 Å and 1 Sn at 2.53 Å. One Sn lies on a 4-fold site of Ga, with 1 Si at 2.53 Å and 3 As at 2.61 Å. Those two atoms are 2.53 Å apart.", "largest_force_eV_per_Å": 0.02, "triplet_above_the_closed_shell_at_this_structure_and_k_point_eV": 1.53, "nearest_and_most_shifted_atoms": {"columns": "atom, x, y and z (Å from the defect's middle), Bader charge (e), and initial-state shift (eV; As 3d, Ga 2p, Si 2p and Sn 3d) from its own site in the perfect crystal, or for one of the defect's own atoms from its reference. The initial-state shifts of Ga are rough here, with the d shell frozen, which has moved them by up to 0.6 eV, or more than their size", "rows": ["Si1 0.732 0.732 0.732 -0.12 -2.38", "Sn2 -0.731 -0.731 -0.732 +0.61 -0.57", "Ga3 2.047 2.043 -0.756 +0.51 -0.42", "Ga4 -0.756 2.044 2.047 +0.51 -0.42", "Ga5 2.046 -0.759 2.045 +0.51 -0.41", "As6 0.704 -2.275 -2.272 -0.68 +0.21", "As7 -2.272 -2.275 0.704 -0.68 +0.21", "As8 -2.275 0.703 -2.275 -0.68 +0.21", "As9 3.482 0.631 3.482 -0.67 -0.09", "As10 3.483 3.483 0.631 -0.67 -0.09", "As11 0.631 3.483 3.483 -0.67 -0.09", "As12 0.653 3.480 -2.194 -0.67 -0.04", "As13 -2.194 3.480 0.652 -0.67 -0.04", "As14 0.652 -2.196 3.481 -0.67 -0.04", "As15 -2.196 0.651 3.481 -0.67 -0.04", "As16 3.481 0.651 -2.196 -0.67 -0.04"]}, "references": {"Si_Ga(+1)": "One Si lies on a 4-fold site of Ga, with 4 As at 2.39 Å.", "Sn_Ga(+1)": "One Sn lies on a 4-fold site of Ga, with 4 As at 2.60 Å."}, "primitive_cell_Å": ["2.8340 -2.8341 0.0000", "-2.8340 0.0000 -2.8340", "2.8340 2.8341 0.0000"], "supercell_matrix": [[3, 6, 3], [3, 0, 3], [3, 0, -3]], "nearest_image_Å": 17}, "run_times": ["r²SCAN relaxation in VASP, with core levels and a triplet's single point, 3 runs (216 atoms): 1,169 to 1,516 s each on 16 vCPUs (AMD EPYC).", "r²SCAN relaxation of the perfect cell in VASP, with core levels (216 atoms): 655 s on 16 vCPUs (AMD EPYC).", "r²SCAN single point in VASP, and its Bader charges in critic2, 4 runs (216 atoms): 750 to 1,143 s each on 16 vCPUs (AMD EPYC).", "r²SCAN single points without a core hole and with each, in VASP, from a semilocal warm-up, 4 runs (216 atoms): 717 to 1,952 s each on 16 vCPUs (AMD EPYC, Intel Xeon).", "HSE06 single point without a core hole, in VASP, from a semilocal warm-up, 4 runs (216 atoms): 1,531 to 2,148 s each on 16 vCPUs (AMD EPYC, Intel Xeon).", "HSE06 single point with a core hole, in VASP, from a semilocal warm-up, 6 runs (216 atoms): 2,029 to 3,412 s each on 16 vCPUs (AMD EPYC, Intel Xeon).", "PBEsol single points without a core hole and with each, in VASP, from a semilocal warm-up, 4 runs (216 atoms): 412 to 802 s each on 16 vCPUs (AMD EPYC, Intel Xeon).", "PBEsol single point without a core hole, in VASP, from a semilocal warm-up (216 atoms): 140 s on 16 vCPUs (Intel Xeon)."]}